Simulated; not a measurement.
{"formula": "Sc4Rh2Pt3", "space_group": "C2/m", "property": "optical response and colour of a metal", "method": {"name": "r²SCAN", "program": "dft", "known_error": "In our tests on 21 metals, its reflectance near 633 nm missed the measured one by 4 percentage points in the median, but by 19 to 28 in copper, TiN and AuAl₂, and in an earlier test by 38 in VN."}, "notes": ["The spectrum is that of independent particles, without local fields or spin–orbit coupling. The free electrons' damping isn't calculated, but taken as 0.1 eV. The transitions between bands are smeared by 0.1 eV, and their lifetimes, which would smooth peaks and dips, are left out.", "A reflectance is a flat surface's at normal incidence, and the colour is that of its mirror reflection in daylight. They and ε are means over polarisations. The film is free-standing and has that mean ε, and the sunlight is AM1.5G. The sphere is far smaller than the wavelength, and a value for a range is a mean over photon energy. The dip is the lowest clear local minimum from 390 to 750 nm, and its place is only rough.", "The lowest plasmon is taken as the first energy at which ε₁ rises through zero with an ε₂ under 2, or under 5 if that zero is sharp. The strongest peak of energy loss can lie far higher. Over 8 eV ε₁ often grazes zero, so the plasmon can be many eV wide, and another zero could have counted. Its energy hasn't been tested against measurement."], "values": {"unscreened_plasma_energy_of_free_electrons_eV": 3.69, "least_unscreened_plasma_energy_over_polarisations_eV": 3.48, "polarisation_of_plasmon_and_onset": "in the direction in which the crystal conducts best", "lowest_plasmon_eV": 11.84, "interband_onset_eV": null, "reflectance_percent": {"450 nm": 42, "550 nm": 48, "633 nm": 52, "650 nm": 52}, "permittivity_at_633_nm": {"ε1": -0.26, "ε2": 17}, "dip_in_reflectance": {"wavelength_nm": 440, "reflectance_percent": 41}, "interband_ε2": {"0.5 eV": 84, "0.75 eV": 59, "1 eV": 38, "1.25 eV": 24, "1.5 eV": 20, "2 eV": 16, "3 eV": 14, "5 eV": 12}, "plasmonic_quality_−ε1/ε2_at_633_nm": 0.02, "colour_CIELAB": {"L*": 75, "a*": 2, "b*": 7, "C*": 7}, "sunlight_absorbed_by_an_opaque_piece_percent": 43, "daylight_through_a_10_nm_film_percent": 30, "width_of_hyperbolic_range_eV": 0.0, "absorption_of_a_small_sphere_in_water_um2_per_um3": {"400 to 700 nm": 16, "700 to 1350 nm": 5.9}, "mean_interband_ε2_from_800_to_2500_nm": 42}, "structure": {"cell": {"a": 8.558, "b": 4.161, "c": 8.609, "beta": 97.83}, "sites": [["Sc", "4i", 0.0337, 0, 0.337], ["Sc", "4i", 0.3387, 0, 0.1143], ["Rh", "4i", 0.3198, 0, 0.7851], ["Pt", "2a", 0, 0, 0], ["Pt", "4i", 0.343, 0, 0.4307]], "relaxed_in": "r²SCAN", "starting_structure": "a calculated one from the Alexandria database"}, "ground_state": {"method": "r²SCAN", "program": "dft", "energy_above_hull_meV_per_atom": 86, "magnetic_order": "none"}, "notes_on_the_results": {"notes": ["The free electrons' plasma energy is 3.69 eV (4.0 at 21° from c, 3.5 along b and 3.5 at 29° from a). The plasmon is given for light polarised in the direction in which the crystal conducts best. That polarisation's ε₁ first rises through zero at 2.30 eV, but with an ε₂ of 11 that is too damped to count as a plasmon. The lowest zero that is sharp, or has little loss, is the plasmon at 11.84 eV.", "Up to 8 eV, the mean ε₂ of the transitions between bands has a local peak of 15 at 4.0 eV. For light polarised in the direction in which the crystal conducts best, the ε₂ of the transitions between bands is already over 1 at 0.3 eV, the lowest energy that is looked at, so no onset is given. A clear window, in which it stays under 1 just above the plasmon, is looked for only where the plasmon lies under 5 eV.", "At 633 nm, by axis, ε is −3.6 + 13i perpendicular to the ab plane, −1.7 + 19i along a and 4.6 + 18i along b. Depending on the polarisation, the reflectance runs from 48 to 55%, a contrast of 7 points.", "The absorption of a small sphere of it in water has no strong, clear peak between 0.5 and 5 eV, but rises to 45 μm² per μm³ by 5 eV. The sphere's plasmon needs ε₁ near −3.5 and a small ε₂.", "From 1.50 eV to 2.40 eV, ε₁ is negative for one polarisation and positive for another, and that is the widest of several such stretches. But to count as hyperbolic it has to be larger in size than ε₂ in both, and no such range is 0.05 eV wide. Within that stretch it comes nearest at 1.92 eV, where ε is −4.0 + 14i perpendicular to the ab plane and 4.6 + 18i along b."]}, "run_times": {"this_property": ["r²SCAN single point with independent-particle optics (9 atoms, 384 k-points, 192-point k-mesh for the optics, 158 bands, k·p interpolation between the k-points): 3.0 min on 4 vCPUs (Intel Xeon)."]}}